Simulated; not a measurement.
{"formula": "La2MgRh4Si3", "space_group": "P-4m2", "property": "relaxed structure and formation energy", "method": {"name": "r²SCAN", "program": "dft", "known_error": "On alloys and other crystals with few anions or none in our tests, it missed measured formation enthalpies by 0.05 eV per atom and volumes by 1.5% on average. Its competing phases and elements may have used any of our builds. Put on one zero, their energies agreed within 0.13 meV per atom in nine of ten, but about one magnetic run in fifty ended in another state."}, "notes": ["A learned potential took the relaxation's first steps, and DFT finished it. No distortion of lower symmetry was looked for, except any that an order of spins or orbitals brings, so the crystal may be unstable against one.", "The hull is built from a list of measured and predicted phases of these elements, in the same method. Most of those were relaxed by a learned potential and then loosely by DFT, which in a few left the potential's cell as it was.", "In our tests the cohesive energies of 22 transition metals missed by 0.4 eV per atom on average, and a compound carries its elements' errors in proportion.", "The states at the Fermi level are averaged over about 0.1 eV.", "A label such as Rh1 counts that element's sites, in the structure's order.", "The formation energy is relative to double hcp La, hcp Mg, fcc Rh and diamond Si.", "Our list of phases has no other structure of this formula, so none was compared."], "values": {"formation_energy_eV_per_atom": -0.99, "energy_above_hull_meV_per_atom": 11, "cohesive_energy_eV_per_atom": 5.52, "band_gap_eV": 0.0, "states_at_fermi_level_per_eV_per_atom": 0.71, "unenhanced_sommerfeld_coefficient_mJ_per_K2_per_mol_of_atoms": 1.68, "density_g_per_cm3": 7.35, "volume_Å3_per_atom": 18.02, "magnetic_order": "none", "dimensions_of_bonding": 3, "is_polar": false, "nearest_neighbours_Å": {"Rh–Si": 2.43, "Mg–Rh": 2.56, "La–Rh": 3.16}, "neighbours": {"La": "8 Rh (4 at 3.16 and 4 at 3.31 Å), 6 Si (4 at 3.24 and 2 at 3.33 Å) and 2 Mg at 3.33 Å [1 more Si at 3.82 Å]", "Mg": "4 Rh at 2.56 Å, 4 Si at 2.95 Å and 4 La at 3.33 Å [distorted cuboctahedron]", "Rh1 and Rh2": "4 Si at 2.43 Å, 4 Rh at 2.95 Å and 4 La at 3.31 Å", "Rh3": "3 Si (1 at 2.45 and 2 at 2.56 Å), 2 Mg at 2.56 Å and 4 La at 3.16 Å", "Si1": "4 Rh at 2.56 Å, 4 Mg at 2.95 Å and 4 La at 3.33 Å [distorted cuboctahedron]", "Si2": "5 Rh (4 at 2.43 and 1 at 2.45 Å) and 4 La at 3.24 Å [1 more La at 3.82 Å]"}, "shortest_distances_of_other_pairs_Å": {"Si–Si": 3.86}, "lowest_mixture_of_other_formulas": [{"formula": "LaRh2Si2", "space_group": "I4/mmm", "share_of_atoms": 0.5, "formation_energy_eV_per_atom": -1.129, "structure_is_from": "the Materials Project"}, {"formula": "LaRh2Si", "space_group": "Cmcm", "share_of_atoms": 0.336, "formation_energy_eV_per_atom": -1.071, "structure_is_by_analogy": true}, {"formula": "Mg44Rh7", "space_group": "F-43m", "share_of_atoms": 0.116, "formation_energy_eV_per_atom": -0.228, "structure_is_from": "the Materials Project"}, {"formula": "LaRhSi", "space_group": "P2_13", "share_of_atoms": 0.048, "formation_energy_eV_per_atom": -1.054, "structure_is_from": "the Materials Project"}], "energy_above_that_mixture_meV_per_atom": 11}, "structure": {"cell": {"a": 4.172, "c": 10.353}, "sites": [["La", "2g", 0, 0.5, 0.2512], ["Mg", "1a", 0, 0, 0], ["Rh", "1c", 0.5, 0.5, 0.5], ["Rh", "1d", 0, 0, 0.5], ["Rh", "2g", 0, 0.5, 0.8571], ["Si", "1b", 0.5, 0.5, 0], ["Si", "2g", 0, 0.5, 0.62]], "relaxed_in": "r²SCAN", "before_relaxation": {"source": "a calculated one from the Alexandria database", "space_group": "P-4m2", "cell": {"a": 4.188, "c": 10.394}, "sites": [["La", "2g", 0, 0.5, 0.2521], ["Mg", "1a", 0, 0, 0], ["Rh", "1c", 0.5, 0.5, 0.5], ["Rh", "1d", 0, 0, 0.5], ["Rh", "2g", 0, 0.5, 0.8573], ["Si", "1b", 0.5, 0.5, 0], ["Si", "2g", 0, 0.5, 0.621]]}}, "notes_on_the_results": {"notes": ["No lower state came from starting with parallel or opposed spins."]}, "run_times": {"relaxation_and_ground_state": ["The learned potential PET-MAD, first guess at the structure, which DFT may not use (10 atoms): 17 s on 4 vCPUs (AMD EPYC).", "r²SCAN single point, 11 runs (10 atoms): from 10 s (196 k-points, light settings) to 27 s (196 k-points, spin-polarised, light settings) on 4 vCPUs (AMD EPYC), summing to 3.0 min.", "r²SCAN single point, 2 runs (20 atoms, spin-polarised, light settings): 9 s (98 k-points) and 21 s (128 k-points) on 16 vCPUs (AMD EPYC).", "r²SCAN relaxation (10 atoms, 256 k-points, 5 steps): 12 s on 16 vCPUs (AMD EPYC).", "r²SCAN single point with band energies (10 atoms, 256 k-points, bands at 126 k-points): 14 s on 16 vCPUs (AMD EPYC).", "Together these used 28 vCPU-minutes."]}}